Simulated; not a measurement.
{"formula": "Sc5RuAu4", "space_group": "P4/mmm", "property": "relaxed structure and formation energy", "method": {"name": "r²SCAN", "program": "our DFT code", "known_error": "On alloys and other crystals with few anions or none in our tests, it missed measured formation enthalpies by 0.05 eV per atom and volumes by 1.5% on average. Its competing phases and elements may have used any of our builds. Put on one zero, their energies agreed within 0.13 meV per atom in nine of ten, but about one magnetic run in fifty ended in another state."}, "notes": ["A learned potential took the relaxation's first steps, and DFT finished it. No distortion of lower symmetry was looked for, except any that an order of spins or orbitals brings, so the crystal may be unstable against one.", "The values with spin–orbit coupling rest on a further run, with no atom moved. All the others leave it out. In our tests on six compounds, our DFT code and VASP differed by 0.01 eV per atom on average in the coupling's effect on the formation energy.", "The hull is built from a list of measured and predicted phases of these elements, in the same method. Most of those were relaxed by a learned potential and then loosely by DFT, which in a few left the potential's cell as it was.", "In our tests the cohesive energies of 22 transition metals missed by 0.4 eV per atom on average, and a compound carries its elements' errors in proportion.", "The states at the Fermi level are averaged over about 0.1 eV.", "A label such as Sc1 counts that element's sites, in the structure's order.", "The formation energy is relative to hcp Sc (ferromagnetic in r²SCAN, unlike the real metal; the moments lower that metal by about 40 meV per Sc atom), hcp Ru and fcc Au.", "Our list of phases has no other structure of this formula, so none was compared."], "values": {"formation_energy_eV_per_atom": -0.826, "energy_above_hull_meV_per_atom": 9, "cohesive_energy_eV_per_atom": 4.84, "band_gap_eV": 0.0, "states_at_fermi_level_per_eV_per_atom": 0.59, "unenhanced_sommerfeld_coefficient_mJ_per_K2_per_mol_of_atoms": 1.39, "density_g_per_cm3": 9.88, "volume_Å3_per_atom": 18.72, "magnetic_order": "none", "formation_energy_with_spin_orbit_eV_per_atom": -0.854, "band_gap_with_spin_orbit_eV": 0.0, "states_at_fermi_level_with_spin_orbit_per_eV_per_atom": 0.54, "dimensions_of_bonding": 3, "is_polar": false, "nearest_neighbours_Å": {"Sc–Ru": 2.79, "Sc–Au": 2.91}, "neighbours": {"Sc1": "8 Au at 2.91 Å and 6 Sc (4 at 3.32 and 2 at 3.49 Å)", "Sc2": "8 Au (4 at 2.91 and 4 at 2.94 Å) and 6 Sc (4 at 3.32, 1 at 3.49 and 1 at 3.50 Å)", "Sc3": "4 Ru at 2.79 Å, 4 Au at 2.94 Å and 6 Sc (1 at 3.03, 4 at 3.32 and 1 at 3.50 Å)", "Ru": "8 Sc at 2.79 Å and 2 Au at 3.29 Å", "Au1": "8 Sc (4 at 2.91 and 4 at 2.94 Å) and 4 Au at 3.32 Å", "Au2": "8 Sc (4 at 2.91 and 4 at 2.94 Å), 1 Ru at 3.29 Å and 4 Au at 3.32 Å"}, "shortest_distances_of_other_pairs_Å": {"Ru–Ru": 3.32}, "lowest_mixture_of_other_formulas": [{"formula": "ScAu", "space_group": "Cmcm", "share_of_atoms": 0.6, "formation_energy_eV_per_atom": -0.86, "structure_is_by_analogy": true}, {"formula": "Sc2RuAu", "space_group": "P4/mmm", "share_of_atoms": 0.4, "formation_energy_eV_per_atom": -0.797, "structure_is_from": "Alexandria"}], "energy_above_that_mixture_meV_per_atom": 9}, "structure": {"cell": {"a": 3.318, "c": 17}, "sites": [["Sc", "1a", 0, 0, 0], ["Sc", "2g", 0, 0, 0.2051], ["Sc", "2g", 0, 0, 0.4108], ["Ru", "1d", 0.5, 0.5, 0.5], ["Au", "2h", 0.5, 0.5, 0.1012], ["Au", "2h", 0.5, 0.5, 0.3066]], "relaxed_in": "r²SCAN", "before_relaxation": {"source": "a calculated one from the Alexandria database", "space_group": "P4/mmm", "cell": {"a": 3.347, "c": 17.023}, "sites": [["Sc", "1a", 0, 0, 0], ["Sc", "2g", 0, 0, 0.2049], ["Sc", "2g", 0, 0, 0.4101], ["Ru", "1d", 0.5, 0.5, 0.5], ["Au", "2h", 0.5, 0.5, 0.1014], ["Au", "2h", 0.5, 0.5, 0.3059]]}}, "notes_on_the_results": {"notes": ["The ScAu in the mixture lies 5 meV per atom below a measured form, which is in space group Pm-3m (COD 1510291).", "No lower state came from starting with parallel or opposed spins."]}, "run_times": {"relaxation_and_ground_state": ["The learned potential PET-MAD, first guess at the structure, which DFT may not use (10 atoms): 11 s on 4 vCPUs (AMD EPYC).", "Our DFT code, r²SCAN single point, 7 runs (10 atoms): from 10 s (256 k-points, light settings) to 22 s (256 k-points, spin-polarised, light settings) on 4 vCPUs (AMD EPYC), summing to 2.1 min.", "Our DFT code, r²SCAN single point, 4 runs (20 atoms, 128 k-points, spin-polarised, light settings): 15 to 19 s each on 16 vCPUs (AMD EPYC), summing to 68 s.", "Our DFT code, r²SCAN relaxation (10 atoms, 256 k-points, 6 steps): 10 s on 16 vCPUs (AMD EPYC).", "Our DFT code, r²SCAN single point with band energies (10 atoms, 288 k-points, bands at 141 k-points): 12 s on 16 vCPUs (AMD EPYC).", "Our DFT code, r²SCAN single point with density of states (10 atoms, 98 k-points, 784-point k-mesh for the density of states): 28 s on 4 vCPUs (AMD EPYC).", "Our DFT code, r²SCAN+SOC single point with density of states (10 atoms, 98 k-points, 784-point k-mesh for the density of states): 23 s on 16 vCPUs (AMD EPYC).", "Together these used 41 vCPU-minutes."]}}